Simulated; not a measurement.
{"material": "amorphous Si₄₈Al₃₂Y₂₀ oxide", "nominal_atomic_percent": {"Al": 11.68, "O": 63.5, "Si": 17.52, "Y": 7.3}, "how_its_cells_were_made": "The learned potential PET-MAD-S 1.6 cooled 6 melts of about 100 atoms (starting temperature 3700 to 4200 K) at 82 to 92 K/ps, with its pressure corrected to DFT's, to 45% of their starting temperature, and then to 300 K in a few ps. VASP, in r²SCAN+rVV10 without spin, then relaxed each glass's atoms and volume at 0 K. Springs kept the hot anions from pairing. So fast a quench leaves more disorder than a real glass has, and the composition may really crystallise or unmix.", "cell": "Number 2 of 6. One cell's values scatter about the glass's.", "atoms_in_the_cell": {"Al": 11, "O": 61, "Si": 17, "Y": 7}, "structure": {"method": "A learned potential's quench, last relaxed in r²SCAN+rVV10 by our DFT code.", "cubic_cell_side_angstrom": 10.967, "positions_angstrom": {"Al": [[5.78, 0.79, 3.64], [0.15, 8.32, 1.85], [7.57, 4.79, 3.6], [3.69, 7.71, 8.87], [9.2, 7.36, 4.1], [9.55, 2.6, 8.65], [9.95, 4.22, 4.95], [1.12, 3.05, 2.73], [6.91, 10.33, 10.49], [6.42, 8.4, 8.04], [4.91, 1.31, 8.95]], "O": [[5.77, 2.76, 9.31], [7.73, 7.69, 7.18], [0.67, 2.08, 1.35], [3.54, 1.53, 0.42], [1.47, 8.01, 0.72], [3.52, 4.45, 8.05], [9.85, 8.21, 5.5], [4.03, 6.63, 2.06], [10.92, 4.33, 3.31], [6.89, 5.09, 10.16], [3.48, 9.77, 0.85], [8.53, 1.27, 8.08], [10.45, 2.76, 5.77], [8.59, 3.25, 4.05], [1.0, 0.55, 6.12], [1.59, 2.2, 4.14], [10.07, 0.83, 3.74], [5.15, 0.52, 2.04], [5.34, 0.43, 7.56], [10.08, 7.04, 7.97], [5.22, 2.47, 3.8], [7.3, 9.84, 8.82], [5.31, 8.96, 6.65], [8.83, 5.7, 4.44], [5.42, 7.83, 9.36], [7.4, 10.51, 6.34], [4.72, 7.24, 4.66], [2.43, 4.01, 2.11], [8.07, 7.04, 0.46], [0.57, 9.58, 2.93], [6.88, 9.16, 0.81], [5.29, 0.09, 10.33], [2.03, 4.11, 10.28], [3.32, 1.89, 8.49], [8.91, 1.98, 1.84], [10.76, 5.35, 6.03], [7.46, 0.83, 3.69], [3.66, 7.21, 7.22], [4.76, 4.5, 0.34], [1.91, 3.02, 6.58], [0.12, 2.0, 8.89], [2.75, 8.9, 5.4], [6.26, 5.8, 2.78], [4.54, 3.0, 6.23], [8.03, 0.58, 10.92], [8.83, 3.02, 10.33], [2.68, 8.99, 9.47], [6.53, 4.41, 5.02], [5.11, 10.83, 4.9], [10.94, 5.47, 0.83], [9.69, 4.46, 8.39], [9.67, 9.05, 1.07], [10.52, 6.93, 2.85], [6.64, 2.85, 0.76], [1.12, 10.59, 0.03], [1.14, 5.62, 8.33], [8.13, 8.16, 2.99], [8.68, 4.92, 1.96], [4.18, 4.74, 4.04], [3.17, 6.33, 9.84], [9.53, 9.66, 7.58]], "Si": [[4.32, 0.16, 0.73], [8.76, 1.72, 3.51], [5.98, 3.79, 10.48], [8.21, 8.38, 1.39], [5.14, 3.68, 4.91], [10.19, 5.37, 2.27], [2.45, 5.06, 9.06], [8.28, 10.72, 7.7], [8.08, 2.1, 0.47], [9.27, 8.12, 7.06], [5.76, 10.56, 6.3], [4.78, 6.17, 3.44], [2.13, 9.35, 10.93], [3.99, 8.05, 5.89], [10.68, 5.53, 7.59], [0.94, 2.07, 5.64], [3.31, 3.02, 7.3]], "Y": [[9.05, 5.28, 10.48], [1.58, 1.89, 10.26], [2.28, 5.74, 0.89], [0.8, 9.77, 5.09], [10.59, 0.25, 1.69], [5.82, 6.65, 0.45], [4.27, 3.01, 1.91]]}}, "density": {"method": "The volume that VASP's r²SCAN+rVV10 gave after the learned potential's quench.", "known_error": "It was 4% from the measured density (root mean square) in 45 oxide glasses and dense films.", "g_per_cm3": 2.99}, "thermal_conductivity": {"method": "Calculated by the harmonic theory of Allen and Feldman, in r²SCAN+rVV10 without spin, by our plane-wave PAW DFT code. That relaxed the cell's atoms again at its volume, to 0.003 eV/Å, and found its force constants by perturbation theory, at 500 eV and Γ. They were interpolated to 4×4×4 wavevectors, with the long-ranged forces of the Born charges. A mode's diffusivity sums its couplings to the others by the heat flux, and we gave that sum's delta function a Gaussian's standard deviation of 1.5 meV, which is four spacings of the lower half of the modes. The modes have Bose–Einstein statistics, and the structure is frozen at every temperature. Anharmonicity, the long free paths of sound waves, any electrons' heat and a film's interfaces are left out.", "known_error": "It usually reads low, and it failed its check on films. For about 55 bulk oxide glasses at room temperature, it gave a median 0.8 of the measured value, and 0.65 to 1.1 for eight in ten. About a quarter of those were measured as diffusivities, which we multiplied by our own heat capacities. For 19 oxide and nitride films the median was 0.8 too, but that range was 0.5 to 1.6, and it predicted the changes between one laboratory's films no better than assuming none. In–Zn and In–Ga–Zn oxides read 0.45 to 0.75, and no oxide of Hf or Zr could be checked. Other temperatures are nearly unchecked, and the cold values can be much lower still, as Si₃N₄'s was at 100 K.", "at_300_k_w_per_m_k": 0.773, "along_x_y_and_z_at_300_k_w_per_m_k": [0.772, 0.805, 0.742], "by_temperature_w_per_m_k": {"100 K": 0.384, "150 K": 0.533, "200 K": 0.639, "250 K": 0.716, "300 K": 0.773, "400 K": 0.85, "500 K": 0.897, "600 K": 0.927}}, "dielectric_response": {"method": "Perturbation theory in r²SCAN+rVV10 by our DFT code, on a shifted 2×2×2 mesh, with the ions' part from the harmonic modes at Γ. One soft mode can dominate that part in a cell.", "known_error": "These weren't themselves checked against measurements. In 356 oxide cells both constants were a median 2% above those of a method in VASP, whose static constant erred by about 25% against measured oxides. That one was 1.6 to 1.8 times too high for five of nine films with much La or Zr, and only 0.4 to 0.6 of the four highest measured constants, those of Nb₂O₅, SrTa₂O₆, LaLuO₃ and a bismuth borate.", "electronic_dielectric_constant": 2.58, "static_dielectric_constant": 6.78, "mean_born_charges_e": {"Al": 2.73, "O": -1.77, "Si": 3.14, "Y": 3.48}}, "run_times": ["r²SCAN+rVV10 relaxation, perturbation theory with a field and Allen–Feldman sums in our DFT code (96 atoms): 327 s on 16 vCPUs (AMD EPYC)."]}